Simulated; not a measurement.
{"formula": "Be2GeSiP4", "space_group": "I-4", "property": "point defect", "of": {"defect": "interstitial H"}, "method": {"name": "HSE06 supercell at one k-point, with the atoms held where r²SCAN left them after a search in PBEsol, and corrected for its size", "program": "VASP 6.6.1, with our DFT code for the band gap and the permittivities, and pydefect 0.10.1 for the correction", "known_error": "Hydrogen's levels were 0.09 eV from measured ones on average in eight semiconductors."}, "notes": ["Charges from +1 to −1 were calculated, in a supercell of 48 atoms whose images lie 9.6 Å apart. There, at one mean-value k-point, away from Γ, VASP relaxed ten defect structures with PBEsol, and then, with r²SCAN, the best at each charge that the defect held. A relaxation stops, often at its first step in the second functional, once it is predicted to gain under 4 meV more in the first or 8 meV in the second, and that gain is counted. One that runs out of steps may have up to 50 meV left. The size correction (after Kumagai and Oba) uses a static permittivity of 10.2 to 10.6 by axis.", "Only its likeliest places were calculated, so a lower one may have been missed. Only the nearest neighbours are listed, so longer bonds may be left out."], "structure": {"cell": {"a": 5.152, "c": 10.293}, "sites": [["Be", "2a", 0, 0, 0], ["Be", "2c", 0, 0.5, 0.25], ["Ge", "2b", 0, 0, 0.5], ["Si", "2d", 0, 0.5, 0.75], ["P", "8g", 0.2306, 0.2437, 0.1274]], "relaxed_in": "r²SCAN", "starting_structure": "a calculated one from the Open Quantum Materials Database"}, "values": {"host_band_gap_eV": 1.58, "stable_charges": [1, -1], "transition_levels": [{"charges": "+1/-1", "above_valence_band_eV": 1.26, "below_conduction_band_eV": 0.32}]}, "ground_state": {"method": "r²SCAN", "program": "our DFT code", "energy_above_hull_meV_per_atom": 0, "magnetic_order": "none"}, "notes_on_the_results": {"notes": ["VASP then ran HSE06 on three of the defect's structures and on the perfect cell, with the atoms held. Those are the states that were stable in r²SCAN or might become so, and the hybrid hasn't tested any other charge. The valence-band top is the perfect cell's highest level, moved by r²SCAN's step from its k-point to the true top, and the gap of 1.6 eV is HSE06's by our DFT code.", "As the Fermi level rises through the gap, the defect's charge goes from +1 to −1. (+1/−1) lies 1.26 eV above the valence-band top and 0.32 eV below the conduction-band bottom. It takes more than one electron at once (negative U), and there the charge 0 lies 0.28 eV higher by a hydrogen-like estimate.", "Counting from the valence-band top, the study from r²SCAN's energies, in the same gap, has (+1/−1) at 1.24 eV.", "At a charge of +1, it has 1 P at 1.40 Å and 1 Be at 1.65 Å. At a charge of −1, it has 1 Si at 1.56 Å.", "The remaining notes are on the crystal's structure and ground state.", "At its size, the gap in r²SCAN is typically 20 to 40% too narrow, by our tests, and can be under half the real one."]}, "run_times": {"this_property": ["Our DFT code, r²SCAN single point (8 atoms, 75 k-points): 7 s on 4 vCPUs (AMD EPYC).", "Our DFT code, HSE06 single point with band energies (8 atoms, 128 k-points, bands at 2 k-points): 36 s on 16 vCPUs (AMD EPYC).", "Our DFT code, r²SCAN single point with band energies (8 atoms, 128 k-points, bands at 4 k-points): 7 s on 4 vCPUs (AMD EPYC).", "Our DFT code, r²SCAN DFPT Γ-point phonons, permittivity and Born charges with their ground state (8 atoms, 128 k-points, 432-point k-mesh for the density and further k-points of its own for the field's response): 24 s on 16 vCPUs (AMD EPYC).", "pydefect, finite-size charge corrections, 12 runs: 2 to 3 s each on 4 vCPUs, summing to 25 s.", "Its runs, timed or not, include those on the perfect crystal, and the semilocal search for the defect's structures."]}}